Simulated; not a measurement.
{"material": "amorphous Sb₂₈Ge₂₁Si₆Te₄₅", "nominal_atomic_percent": {"Ge": 21.0, "Sb": 28.0, "Si": 6.0, "Te": 45.0}, "how_its_cells_were_made": "A learned potential (a NEP) cooled 6 melts of about 100 atoms (starting temperature 1200 K) at 0.7 K/ps, under 0.3 GPa, and another, PET-MAD, annealed them. VASP, in r²SCAN+rVV10 without spin, then relaxed each glass's atoms and volume at 0 K. The melts were cooled under a load, which was chosen to bring six trial glasses near their measured densities. So fast a quench leaves more disorder than a real glass has, and the composition may really crystallise or unmix.", "cell": "Number 1 of 6. One cell's values scatter about the glass's.", "atoms_in_the_cell": {"Ge": 21, "Sb": 28, "Si": 6, "Te": 45}, "structure": {"method": "A learned potential's quench, last relaxed in r²SCAN+rVV10 by our DFT code.", "cubic_cell_side_angstrom": 14.829, "positions_angstrom": {"Ge": [[7.87, 12.86, 1.88], [9.79, 10.49, 7.94], [6.32, 9.88, 13.34], [6.48, 13.75, 13.14], [6.17, 0.78, 9.08], [9.94, 4.37, 4.06], [3.52, 11.12, 5.51], [9.61, 11.3, 12.34], [10.88, 1.7, 1.03], [13.84, 13.41, 4.34], [14.63, 0.36, 7.96], [1.66, 7.87, 10.01], [7.95, 9.21, 8.98], [10.17, 11.37, 5.58], [8.38, 0.81, 6.61], [1.66, 2.84, 0.72], [12.8, 9.64, 10.01], [4.29, 5.98, 14.28], [13.82, 9.33, 7.73], [8.3, 7.84, 5.36], [8.04, 2.89, 12.89]], "Sb": [[9.04, 8.76, 11.35], [0.99, 11.25, 2.2], [9.05, 13.51, 4.23], [1.31, 9.32, 0.08], [14.34, 3.53, 14.13], [2.07, 0.18, 11.42], [12.08, 0.73, 8.91], [5.0, 3.8, 6.82], [8.15, 6.75, 0.11], [1.51, 4.31, 2.98], [10.72, 8.82, 4.64], [2.24, 0.48, 1.94], [4.84, 12.0, 14.42], [5.21, 12.95, 2.31], [2.65, 2.05, 4.39], [4.82, 7.9, 7.36], [5.47, 10.24, 8.83], [12.02, 5.33, 2.62], [5.32, 3.0, 4.01], [2.68, 7.38, 4.88], [0.74, 12.58, 8.04], [11.64, 7.45, 11.08], [13.24, 0.92, 13.74], [11.56, 10.9, 1.75], [11.2, 1.31, 6.09], [1.27, 3.99, 11.87], [6.11, 11.58, 6.17], [4.02, 1.05, 7.31]], "Si": [[11.45, 2.14, 12.27], [13.89, 9.93, 13.67], [7.64, 6.76, 12.35], [0.24, 7.54, 3.76], [3.27, 6.41, 8.89], [5.27, 6.64, 12.11]], "Te": [[4.36, 8.98, 11.65], [9.61, 0.66, 11.54], [10.46, 3.78, 14.04], [7.77, 2.75, 8.32], [8.58, 14.42, 14.64], [1.97, 13.24, 5.54], [2.28, 5.02, 6.88], [7.91, 13.74, 8.42], [3.34, 9.91, 3.11], [14.23, 9.91, 4.17], [14.36, 6.86, 8.73], [8.71, 4.89, 11.07], [13.4, 6.03, 4.98], [5.48, 0.88, 11.68], [2.4, 9.6, 7.33], [0.01, 10.43, 11.39], [12.32, 12.65, 6.46], [14.27, 1.14, 5.43], [5.81, 8.22, 0.7], [7.83, 6.85, 7.79], [11.05, 11.74, 9.94], [7.25, 12.11, 11.29], [6.09, 0.35, 5.12], [0.21, 6.97, 1.29], [6.57, 9.49, 4.33], [4.83, 4.91, 10.24], [12.46, 3.24, 10.2], [7.75, 5.8, 3.88], [8.98, 2.27, 2.86], [2.96, 12.93, 9.74], [3.9, 5.72, 2.89], [3.42, 3.2, 13.61], [14.17, 14.2, 11.55], [1.36, 6.7, 12.43], [12.17, 8.07, 13.79], [11.35, 8.34, 7.35], [1.63, 1.96, 9.04], [12.93, 12.14, 14.46], [11.4, 13.63, 2.68], [10.69, 4.03, 6.56], [2.22, 12.61, 13.83], [13.01, 2.71, 2.42], [4.94, 0.71, 1.2], [6.57, 4.44, 0.15], [8.81, 10.5, 1.16]]}}, "density": {"method": "The volume that VASP's r²SCAN+rVV10 gave after the learned potential's quench.", "known_error": "It was about 4% under the measured density in 32 chalcogenide glasses and films.", "g_per_cm3": 5.52}, "thermal_conductivity": {"method": "Calculated by the harmonic theory of Allen and Feldman, in r²SCAN+rVV10 without spin, by our plane-wave PAW DFT code. That relaxed the cell's atoms again at its volume, to 0.003 eV/Å, and found its force constants by perturbation theory, at 300 eV and Γ. They were interpolated to 4×4×4 wavevectors, with the long-ranged forces of the Born charges. A mode's diffusivity sums its couplings to the others by the heat flux, and we gave that sum's delta function a Gaussian's standard deviation of 0.3 meV, which is four spacings of the lower half of the modes. The modes have Bose–Einstein statistics, and the structure is frozen at every temperature. Anharmonicity, the long free paths of sound waves, any electrons' heat and a film's interfaces are left out.", "known_error": "It usually reads low, and it failed its check on changes. For about 35 chalcogenide glasses and films at room temperature, it gave a median of about 0.75 of the measured value, and 0.6 to 1.15 for eight in ten. Most bulk selenides read about 0.7, as did Ge₂Sb₂Te₅, the best-measured film, while one laboratory's films and two Te-rich glasses mostly read high. It followed the changes among bulk Ge–Ga–Se glasses, but among like tellurides it did worse than assuming none. Other temperatures are unchecked, and many such glasses soften or crystallise below 600 K.", "cautions": ["Some of these results are doubtful; see the notes after them."], "at_300_k_w_per_m_k": 0.139, "along_x_y_and_z_at_300_k_w_per_m_k": [0.146, 0.122, 0.148], "by_temperature_w_per_m_k": {"100 K": 0.131, "150 K": 0.136, "200 K": 0.138, "250 K": 0.138, "300 K": 0.139, "400 K": 0.139, "500 K": 0.139, "600 K": 0.14}, "notes_on_the_results": {"cautions": ["In this cell, some interpolated modes away from Γ are imaginary, and are left out."]}}, "dielectric_response": {"method": "Perturbation theory in r²SCAN+rVV10 by our DFT code, on one shifted k-point, with the ions' part from the harmonic modes at Γ. One soft mode can dominate that part in a cell.", "known_error": "These weren't checked against measurements, and defect levels in a quenched cell's gap can inflate them. In 99 chalcogenide cells the electronic constant was a median 6% above that of a method in VASP, and the static one 9%. In this cell, the program warned that the k-points may be too few for this response.", "electronic_dielectric_constant": 19.8, "static_dielectric_constant": 102.0, "mean_born_charges_e": {"Ge": 1.58, "Sb": 1.44, "Si": 1.53, "Te": -1.84}}, "run_times": ["r²SCAN+rVV10 relaxation, perturbation theory with a field and Allen–Feldman sums in our DFT code (100 atoms): 1,370 s on 16 vCPUs (AMD EPYC)."]}